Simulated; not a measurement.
{"formula": "CuHg2InS4", "space_group": "Pmn2_1", "property": "point defect", "of": {"defect": "Mg on In's site"}, "method": {"name": "r²SCAN supercell at one k-point, searched from several starting structures in PBEsol, corrected for its size, and set against HSE06's band edges", "program": "VASP 6.6.1, with our DFT code for the band edges and the permittivity, and pydefect 0.10.1 for the correction", "known_error": "Twenty-four acceptors' levels were 0.26 eV from measured ones on average, and mostly too deep; formation energies were 0.5 eV off for Schottky and Frenkel pairs, nearly all in halides, and a like calculation of neutral oxygen vacancies was 0.8 eV off; those tests had no host whose gap r²SCAN closes."}, "notes": ["Charges from +1 to −1 were calculated, in a supercell of 48 atoms whose images lie 9.7 Å apart. There, at one mean-value k-point, away from Γ, VASP relaxed ten defect structures with PBEsol, and then, with r²SCAN, the best at each charge that the defect held. A relaxation stops, often at its first step in the second functional, once it is predicted to gain under 4 meV more in the first or 8 meV in the second, and that gain is counted. One that runs out of steps may have up to 50 meV left. The size correction (after Kumagai and Oba) uses a static permittivity of 15.2 to 17.7 by axis, from our DFT code's perturbation theory with r²SCAN. That functional gives this crystal next to no gap, so the permittivity is a rough one, from a coarse k-mesh that avoids the points of high symmetry.", "The remaining notes are on the crystal's structure and ground state.", "r²SCAN puts Cu's and Ag's filled d levels too high, so such a compound's gap is typically 0.6 to 1.1 eV too narrow, and can close."], "caution": "Some of these results are doubtful; see the notes after them.", "values": {"host_band_gap_eV": 0.72, "stable_charges": [0, -1], "transition_levels": [{"charges": "0/-1", "above_valence_band_eV": 0.03, "below_conduction_band_eV": 0.69, "kind": "shallow acceptor"}], "formation_energy_with_fermi_level_at_valence_band_top_eV": {"+1": 1.44, "0": 0.94, "-1": 0.97}, "formation_energy_with_fermi_level_in_mid_gap_eV": 0.61, "growth_for_these_energies": {"favours_the_defect": "most", "chemical_potentials_from_elements_at_0_K_eV": {"Mg": -2.87, "In": -1.44}, "in_equilibrium_with": ["the phases into which the crystal would decompose, in its place", "solid CuInS₂ from the Materials Project", "solid MgS from the Materials Project", "solid Cu₂InS₃ from Alexandria"]}}, "structure": {"cell": {"a": 8.022, "b": 7.059, "c": 6.648}, "sites": [["Cu", "2a", 0, 0.1621, 0], ["Hg", "4b", 0.2488, 0.3318, 0.4942], ["In", "2a", 0, 0.8377, 0.4979], ["S", "2a", 0, 0.1577, 0.6538], ["S", "2a", 0, 0.8601, 0.1239], ["S", "4b", 0.2359, 0.3202, 0.1069]], "relaxed_in": "r²SCAN", "starting_structure": "a calculated one from the Alexandria database"}, "ground_state": {"method": "r²SCAN", "program": "our DFT code", "energy_above_hull_meV_per_atom": 15, "magnetic_order": "none"}, "notes_on_the_results": {"notes": ["Aligned by the mean electrostatic potential, HSE06's valence-band top lies 0.53 eV below r²SCAN's, and its conduction-band bottom 0.18 eV above r²SCAN's, whose gap is 0.01 eV with the supercell's settings. Since its bands meet or nearly do, r²SCAN's edges needn't be the same states as HSE06's, so whatever rests on them is rough. Spin–orbit coupling is left out, and may narrow that gap by up to a few tenths of an eV. Unless it is said below, a deep level stays put while those edges move, so its depth changes by that edge's shift.", "The level (0/−1) is shallow: no deeper state of its hole was found by a search that began in PBEsol, and a hydrogen-like model with a calculated band mass of 0.6 free-electron masses binds it by roughly 0.029 eV. No positive state was found to be stable in the gap (though the crossing (+1/−1) lies only 0.24 eV inside the valence band).", "At a charge of −1, it has 4 S at 2.44 Å, where In had 4 S at 2.49 Å.", "At a charge of +1 it or the atoms near it can rearrange, but the best such structure that was found misses being stable by 0.50 eV where it comes nearest: it has 4 S at 2.37 to 2.48 Å, where In had 4 S at 2.49 Å, and lies 0.5 Å off the site, and 2 S atoms have moved 0.9 to 1.0 Å off their sites, and two S have formed a bond of 2.15 Å.", "These energies put the crystal 15 meV per atom above its competing phases of other formulas, which is within the functional's error, so it is taken as level with them, which narrows the chemical potentials' range or fixes them.", "With so narrow a gap in r²SCAN the bands are far from parabolic, so the band mass is rough, and so is a shallow level's depth. Only the nearest neighbours are listed, so longer bonds may be left out."]}, "run_times": {"this_property": ["Our DFT code, r²SCAN single point (16 atoms, 36 k-points): 11 s on 4 vCPUs (AMD EPYC 9R45).", "Our DFT code, HSE06 single point, 2 runs (16 atoms, 54 k-points): 1.8 to 2.6 min each on 16 vCPUs (AMD EPYC).", "Our DFT code, HSE06 single point with band energies (16 atoms, 54 k-points, bands at 4 k-points): 7.6 min on 16 vCPUs (AMD EPYC).", "Our DFT code, r²SCAN single point with band energies (16 atoms, 54 k-points, bands at 4 k-points): 28 s on 4 vCPUs (Intel Xeon 6975P-C).", "Our DFT code, r²SCAN DFPT permittivity and Born charges with their ground state (16 atoms, 36 k-points): 22 min on 4 vCPUs (AMD EPYC 9R45).", "Our DFT code, r²SCAN DFPT Γ-point phonons with their ground state (16 atoms, 36 k-points): 38 min on 16 vCPUs (AMD EPYC).", "pydefect, finite-size charge corrections, 9 runs: 1 to 2 s each on 4 vCPUs, summing to 13 s.", "Its runs, timed or not, include those on the perfect crystal, and any on an element, but not those behind its hull of competing phases."]}}